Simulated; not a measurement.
{"material": "Ba(110) on Nb₂C(01−11) (anti-CdI₂ structure)", "family": "metal films on conducting carbides and nitrides", "design": {"metal": "Ba(110)", "substrate": "Nb2C(01-11)"}, "interface": "Ba(110) on Nb₂C(01−11) (anti-CdI₂ structure)", "metal_structure": "bcc", "model": "A clean film on a clean face, at 0 K. It is strained to a common cell with at least six of its atoms to a layer, and never to a smaller one or a multiple of that, even where the two lattices match, so it usually meets the face at many different sites. The work of adhesion is the work to part them, or twice the metal's surface energy if that is less. The contact angle follows from it by the Young–Dupré equation.", "method": "r²SCAN+rVV10 with PAW at 450 eV, in the DFT code. The learned potential PET-MAD searched for the face's reconstruction and the film's placing, and DFT relaxed the lowest that it found, with the ceramic's lower half held and the film's outer layers rigid. There is no dipole correction. Each material's crystal and surface energy, and an insulator's band edges, were calculated once beforehand, and aren't among this design's timed runs.", "check_against_measurements": {"summary": "The work of adhesion was compared with published wetting, mostly read at second hand (Samsonov 1980, Xiao 1996, Nicholas 1998, Frage 2002, and others). Nearly all is of liquid drops, whose works were divided by 0.78, the median ratio of the liquids' measured tensions to the calculated surface energies. Only six pairs on these crystals were scored, too few for a verdict. Changes between Ag, Cu, Co and Ni on TiN were 0.89 J/m² off, against 1.68 for predicting none. The one change of substrate was 2.7 J/m² off, against a single doubtful angle for Co on ZrN, so the least change is supported only for a change of metal. On TiN and TiC, Ag, Cu, Co and Sn came out 0.5 to 1.2 J/m² too high. Pairs that reacted in the laboratory or were disputed were left out, though some are allowed here, such as Co on TiC. The angle was not scored, and the height is unchecked. Those six are all on the rock salt structure. Two that were found later, Cu on Mo₂C and Ag on Ti₂SnC, were missed by 0.1 and 0.2 J/m². The second was calculated to wet fully, so its value is just twice silver's surface energy. The other structures are unchecked, as are films of Sb, Bi and compounds.", "properties": {"work of adhesion": {"bar": "missed, with an error in a change of 1.30 J/m² where at most 0.45 was allowed, on 4 independent changes where 8 were needed", "least_change_taken_as_resolved": "1.5 J/m²"}}}, "work_of_adhesion_J_per_m2": 0.8, "work_to_part_J_per_m2": 1.72, "work_to_part_before_sides_relax_J_per_m2": 1.79, "work_to_part_by_PET_MAD_J_per_m2": 1.37, "given_back_as_sides_relax_J_per_m2": {"film": 0.04, "ceramic": 0.03}, "contact_angle_degrees": 0, "metal_surface_energy_J_per_m2": 0.4, "ceramic_surface_energy_mean_of_both_faces_J_per_m2": 2.74, "first_layer_above_highest_ceramic_atom_angstrom": 2.72, "first_layer_to_nearest_ceramic_atom": {"Ba–Nb": {"least_angstrom": 2.91, "mean_angstrom": 3.24, "film_atoms": 8, "film_atoms_near_the_least": 5, "near_means_within_angstrom": 0.35}, "Ba–C": {"least_angstrom": 2.83, "mean_angstrom": 3.31, "film_atoms": 8, "film_atoms_near_the_least": 4, "near_means_within_angstrom": 0.35}}, "in_the_top_angstrom_of_a_cell_of_the_bare_face": "1 C and 2 Nb", "area_angstrom2": 141.6, "film_principal_strains": [0.0439, -0.0441], "angle_as_laid_between_film_shortest_in_plane_bond_and_face_shortest_repeat_degrees": 42.2, "k_mesh": [2, 2, 1], "crystals": ["Nb₂C is indexed in P-3m1, with a = 3.127 Å, c = 4.972 Å, as DFT relaxed it. It started from the Materials Project's entry mp-2318, which PET-MAD relaxed first."], "structure_relaxed_by_PET_MAD": {"cell_angstrom": [[-0.0, 11.323, 0.0], [-12.508, 0.0, 0.0], [0.0, 0.0, 31.911]], "elements": ["Nb", "Nb", "Nb", "Nb", "Nb", "Nb", "Nb", "Nb", "C", "C", "C", "C", "C", "C", "C", "C", "Nb", "Nb", "Nb", "Nb", "Nb", "Nb", "Nb", "Nb", "Nb", "Nb", "Nb", "Nb", "Nb", "Nb", "Nb", "Nb", "C", "C", "C", "C", "C", "C", "C", "C", "Nb", "Nb", "Nb", "Nb", "Nb", "Nb", "Nb", "Nb", "Nb", "Nb", "Nb", "Nb", "Nb", "Nb", "Nb", "Nb", "C", "C", "C", "C", "C", "C", "C", "C", "Nb", "Nb", "Nb", "Nb", "Nb", "Nb", "Nb", "Nb", "Nb", "Nb", "Nb", "Nb", "Nb", "Nb", "Nb", "Nb", "C", "C", "C", "C", "C", "C", "C", "C", "Nb", "Nb", "Nb", "Nb", "Nb", "Nb", "Nb", "Nb", "Ba", "Ba", "Ba", "Ba", "Ba", "Ba", "Ba", "Ba", "Ba", "Ba", "Ba", "Ba", "Ba", "Ba", "Ba", "Ba", "Ba", "Ba", "Ba", "Ba", "Ba", "Ba", "Ba", "Ba", "Ba", "Ba", "Ba", "Ba", "Ba", "Ba", "Ba", "Ba"], "positions_angstrom": [[-7.818, 1.067, 5.521], [-9.381, 6.728, 5.521], [-4.691, 1.067, 5.521], [-6.254, 6.728, 5.521], [-1.564, 1.067, 5.521], [-3.127, 6.728, 5.521], [-10.945, 1.067, 5.521], [-0.0, 6.728, 5.521], [-9.381, 2.538, 5.5], [-10.945, 8.199, 5.5], [-6.254, 2.538, 5.5], [-7.818, 8.199, 5.5], [-3.127, 2.538, 5.5], [-4.691, 8.199, 5.5], [-0.0, 2.538, 5.5], [-1.564, 8.199, 5.5], [-7.817, 4.019, 5.826], [-9.38, 9.68, 5.826], [-4.69, 4.019, 5.826], [-6.254, 9.68, 5.826], [-1.563, 4.019, 5.826], [-3.127, 9.68, 5.826], [-10.944, 4.019, 5.826], [-12.507, 9.68, 5.826], [-9.38, 2.35, 7.8], [-10.944, 8.012, 7.8], [-6.254, 2.35, 7.8], [-7.817, 8.012, 7.8], [-3.126, 2.35, 7.8], [-4.69, 8.012, 7.8], [-12.507, 2.35, 7.8], [-1.563, 8.012, 7.8], [-7.817, 3.886, 7.972], [-9.381, 9.547, 7.972], [-4.69, 3.886, 7.972], [-6.254, 9.547, 7.972], [-1.563, 3.886, 7.972], [-3.127, 9.547, 7.972], [-10.944, 3.886, 7.972], [0.0, 9.547, 7.972], [-9.381, 5.413, 8.168], [-10.944, 11.075, 8.168], [-6.254, 5.413, 8.168], [-7.817, 11.075, 8.168], [-3.127, 5.413, 8.168], [-4.69, 11.075, 8.168], [-0.0, 5.413, 8.168], [-1.564, 11.075, 8.168], [-7.814, 3.662, 10.126], [-9.378, 9.313, 10.161], [-4.683, 3.647, 10.174], [-6.264, 9.314, 10.155], [-1.566, 3.655, 10.168], [-3.124, 9.307, 10.156], [-10.947, 3.644, 10.184], [0.001, 9.308, 10.171], [-9.385, 5.174, 10.371], [-10.951, 10.835, 10.368], [-6.248, 5.181, 10.358], [-7.821, 10.846, 10.379], [-3.128, 5.184, 10.386], [-4.689, 10.841, 10.334], [-0.002, 5.176, 10.389], [-1.566, 10.835, 10.381], [-9.392, 1.033, 10.476], [-10.946, 6.69, 10.513], [-6.251, 1.043, 10.475], [-7.821, 6.693, 10.483], [-3.126, 1.037, 10.489], [-4.69, 6.706, 10.482], [-12.516, 1.033, 10.513], [-1.564, 6.698, 10.506], [-9.356, 5.006, 12.502], [-10.932, 10.687, 12.495], [-6.248, 5.008, 12.476], [-7.81, 10.704, 12.522], [-3.146, 5.059, 12.532], [-4.706, 10.695, 12.432], [-12.541, 5.033, 12.538], [-1.585, 10.667, 12.528], [-9.392, 0.874, 12.834], [-10.939, 6.505, 12.822], [-6.255, 0.889, 12.834], [-7.793, 6.516, 12.807], [-3.15, 0.878, 12.815], [-4.72, 6.56, 12.783], [-12.51, 0.868, 12.794], [-1.568, 6.58, 12.822], [-7.837, 2.362, 12.66], [-9.364, 7.986, 12.79], [-4.701, 2.368, 12.848], [-6.276, 8.052, 12.773], [-1.577, 2.348, 12.802], [-3.163, 8.041, 12.798], [-10.943, 2.358, 12.858], [-12.465, 8.034, 12.831], [-6.021, 17.649, 15.512], [-7.737, 13.635, 15.585], [-9.217, 9.394, 15.646], [-10.748, 16.577, 15.541], [-12.474, 11.873, 15.617], [-14.061, 7.64, 15.655], [-15.339, 14.981, 15.719], [-4.508, 10.826, 15.43], [-3.771, 7.091, 19.32], [-5.285, 14.175, 19.263], [-6.846, 9.951, 19.258], [-8.397, 17.01, 19.302], [-9.971, 12.779, 19.282], [-11.544, 8.524, 19.276], [-13.11, 15.602, 19.324], [-14.709, 11.33, 19.355], [-6.072, 17.707, 22.869], [-7.635, 13.461, 22.869], [-9.199, 9.215, 22.869], [-10.762, 16.292, 22.869], [-12.326, 12.046, 22.869], [-13.889, 7.8, 22.869], [-15.453, 14.876, 22.869], [-4.508, 10.63, 22.869], [-3.727, 7.092, 26.411], [-5.29, 14.169, 26.411], [-6.854, 9.923, 26.411], [-8.417, 16.999, 26.411], [-9.98, 12.753, 26.411], [-11.544, 8.507, 26.411], [-13.107, 15.584, 26.411], [-14.671, 11.338, 26.411]]}, "structure_relaxed_by_DFT": {"cell_angstrom": [[-0.0, 11.323, 0.0], [-12.508, 0.0, 0.0], [0.0, 0.0, 31.911]], "elements": ["Nb", "Nb", "Nb", "Nb", "Nb", "Nb", "Nb", "Nb", "C", "C", "C", "C", "C", "C", "C", "C", "Nb", "Nb", "Nb", "Nb", "Nb", "Nb", "Nb", "Nb", "Nb", "Nb", "Nb", "Nb", "Nb", "Nb", "Nb", "Nb", "C", "C", "C", "C", "C", "C", "C", "C", "Nb", "Nb", "Nb", "Nb", "Nb", "Nb", "Nb", "Nb", "Nb", "Nb", "Nb", "Nb", "Nb", "Nb", "Nb", "Nb", "C", "C", "C", "C", "C", "C", "C", "C", "Nb", "Nb", "Nb", "Nb", "Nb", "Nb", "Nb", "Nb", "Nb", "Nb", "Nb", "Nb", "Nb", "Nb", "Nb", "Nb", "C", "C", "C", "C", "C", "C", "C", "C", "Nb", "Nb", "Nb", "Nb", "Nb", "Nb", "Nb", "Nb", "Ba", "Ba", "Ba", "Ba", "Ba", "Ba", "Ba", "Ba", "Ba", "Ba", "Ba", "Ba", "Ba", "Ba", "Ba", "Ba", "Ba", "Ba", "Ba", "Ba", "Ba", "Ba", "Ba", "Ba", "Ba", "Ba", "Ba", "Ba", "Ba", "Ba", "Ba", "Ba"], "positions_angstrom": [[-7.818, 1.067, 5.521], [-9.381, 6.728, 5.521], [-4.691, 1.067, 5.521], [-6.254, 6.728, 5.521], [-1.564, 1.067, 5.521], [-3.127, 6.728, 5.521], [-10.945, 1.067, 5.521], [-0.0, 6.728, 5.521], [-9.381, 2.538, 5.5], [-10.945, 8.199, 5.5], [-6.254, 2.538, 5.5], [-7.818, 8.199, 5.5], [-3.127, 2.538, 5.5], [-4.691, 8.199, 5.5], [-0.0, 2.538, 5.5], [-1.564, 8.199, 5.5], [-7.817, 4.019, 5.826], [-9.38, 9.68, 5.826], [-4.69, 4.019, 5.826], [-6.254, 9.68, 5.826], [-1.563, 4.019, 5.826], [-3.127, 9.68, 5.826], [-10.944, 4.019, 5.826], [-12.507, 9.68, 5.826], [-9.38, 2.35, 7.8], [-10.944, 8.012, 7.8], [-6.254, 2.35, 7.8], [-7.817, 8.012, 7.8], [-3.126, 2.35, 7.8], [-4.69, 8.012, 7.8], [-12.507, 2.35, 7.8], [-1.563, 8.012, 7.8], [-7.817, 3.886, 7.972], [-9.381, 9.547, 7.972], [-4.69, 3.886, 7.972], [-6.254, 9.547, 7.972], [-1.563, 3.886, 7.972], [-3.127, 9.547, 7.972], [-10.944, 3.886, 7.972], [0.0, 9.547, 7.972], [-9.381, 5.413, 8.168], [-10.944, 11.075, 8.168], [-6.254, 5.413, 8.168], [-7.817, 11.075, 8.168], [-3.127, 5.413, 8.168], [-4.69, 11.075, 8.168], [0.0, 5.413, 8.168], [-1.564, 11.075, 8.168], [-7.819, 3.692, 10.129], [-9.381, 9.333, 10.166], [-4.689, 3.669, 10.168], [-6.259, 9.338, 10.148], [-1.567, 3.675, 10.165], [-3.122, 9.334, 10.156], [-10.947, 3.668, 10.168], [0.003, 9.335, 10.169], [-9.385, 5.217, 10.341], [-10.948, 10.869, 10.356], [-6.251, 5.221, 10.335], [-7.82, 10.876, 10.351], [-3.126, 5.214, 10.356], [-4.687, 10.876, 10.324], [-0.004, 5.209, 10.359], [-1.564, 10.872, 10.361], [-9.387, 1.076, 10.49], [-10.951, 6.734, 10.514], [-6.254, 1.081, 10.494], [-7.818, 6.746, 10.491], [-3.127, 1.081, 10.505], [-4.686, 6.746, 10.487], [-12.509, 1.075, 10.532], [-1.562, 6.743, 10.514], [-9.358, 5.076, 12.469], [-10.93, 10.748, 12.501], [-6.241, 5.078, 12.454], [-7.818, 10.743, 12.496], [-3.144, 5.111, 12.504], [-4.705, 10.756, 12.427], [-12.535, 5.087, 12.508], [-1.573, 10.747, 12.517], [-9.381, 0.913, 12.816], [-10.937, 6.542, 12.791], [-6.25, 0.922, 12.822], [-7.793, 6.559, 12.787], [-3.14, 0.923, 12.802], [-4.709, 6.608, 12.762], [-12.51, 0.908, 12.79], [-1.578, 6.608, 12.811], [-7.814, 2.417, 12.608], [-9.368, 8.048, 12.793], [-4.689, 2.427, 12.844], [-6.265, 8.1, 12.742], [-1.577, 2.411, 12.81], [-3.143, 8.092, 12.792], [-10.951, 2.408, 12.834], [-12.485, 8.072, 12.794], [-6.136, 17.74, 15.459], [-7.742, 13.433, 15.5], [-9.224, 9.396, 15.674], [-10.709, 16.578, 15.492], [-12.415, 12.048, 15.609], [-13.999, 7.756, 15.652], [-15.429, 15.052, 15.72], [-4.395, 10.92, 15.415], [-3.752, 7.096, 19.331], [-5.3, 14.176, 19.258], [-6.83, 9.959, 19.28], [-8.406, 17.02, 19.332], [-9.952, 12.777, 19.307], [-11.541, 8.524, 19.322], [-13.094, 15.612, 19.324], [-14.697, 11.339, 19.345], [-6.071, 17.71, 22.898], [-7.634, 13.464, 22.898], [-9.198, 9.218, 22.898], [-10.761, 16.295, 22.898], [-12.325, 12.049, 22.898], [-13.888, 7.803, 22.898], [-15.452, 14.88, 22.898], [-4.508, 10.634, 22.898], [-3.726, 7.096, 26.44], [-5.289, 14.172, 26.44], [-6.853, 9.926, 26.44], [-8.416, 17.003, 26.44], [-9.98, 12.757, 26.44], [-11.543, 8.511, 26.44], [-13.106, 15.588, 26.44], [-14.67, 11.342, 26.44]]}, "work_of_adhesion_is_capped": "The calculated work to part is larger than the metal's own work of cohesion, so the work of adhesion is the latter. The work to part is the interface's, and a margin of under about 0.1 J/m² doesn't settle which would break first.", "run_times": ["search of a film's placings with PET-MAD (128 atoms): 113 s on 16 vCPUs (AMD EPYC).", "r²SCAN+rVV10 relaxation of a slab, 5 runs (32 to 128 atoms): 22 to 268 s each on 16 vCPUs (AMD EPYC)."]}